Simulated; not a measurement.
{"formula": "Sr2CdWO6", "space_group": "Fm-3m", "property": "spin–orbit splittings at the band edges", "method": {"name": "r²SCAN with spin–orbit coupling", "program": "dft", "known_error": "In our tests on 11 semiconductors with no atom heavier than tellurium, r²SCAN's split-off energies were typically 5% under the measured ones (in Carrier and Wei, arXiv:cond-mat/0403409), while its gaps are usually too narrow, and its spin splittings have had only one test against measurement (Sakano et al., arXiv:1205.3005)."}, "notes": ["The bands, and so the gap, were made self-consistent with spin–orbit coupling, with no atom moved.", "The crystal has an inversion, which with time reversal keeps every level twofold, so no band's spins are split.", "The remaining notes are on the crystal's structure and ground state.", "A real form can lie above another if it is made at high pressure or temperature. DFT can also misrank two forms, as r²SCAN puts rutile above anatase, and hcp Co above bcc.", "In a wide-gap oxide of Ti, V, Nb, Ta, Mo or W, the gap in r²SCAN is typically 0 to 15% below the measured edge of absorption, by our tests.", "With spin–orbit coupling a gap in r²SCAN is usually too narrow, so it needn't be nearer the real one than the gap without."], "caution": "The crystal's structure or ground state is in some doubt; see the notes after the results.", "structure": {"cell": {"a": 8.227}, "sites": [["Sr", "8c", 0.25, 0.25, 0.25], ["Cd", "4a", 0, 0, 0], ["W", "4b", 0.5, 0.5, 0.5], ["O", "24e", 0.2682, 0, 0]], "relaxed_in": "r²SCAN", "starting_structure": "a calculated one from the Materials Project"}, "values": {"r²SCAN_gap_without_the_coupling_eV": 3.41, "r²SCAN_gap_with_the_coupling_eV": 3.29, "valence_top_at": "L", "conduction_bottom_at": "X", "valence_spin_splitting_meV": 0, "valence_spin_splitting_coefficient_α_eV_Å": 0, "conduction_spin_splitting_meV": 0, "conduction_spin_splitting_coefficient_α_eV_Å": 0}, "ground_state": {"method": "r²SCAN", "program": "dft", "energy_above_hull_meV_per_atom": 69, "magnetic_order": "none"}, "notes_on_the_results": {"notes": ["Without the coupling, neither edge is a threefold level that lies clear of the other bands, so no split-off energy is given.", "The remaining notes are on the crystal's structure and ground state.", "The crystal lies 69 meV per atom above another structure of this formula, one from the Materials Project in space group P2_1/c."]}, "run_times": {"this_property": ["r²SCAN+SOC single point with band energies (10 atoms, 4×4×4 k-mesh, with a search for the band edges over many further k-points): 8 s on 16 vCPUs (AMD EPYC)."]}}